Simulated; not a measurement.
{"formula": "Ba2TmCu3O7", "space_group": "Pmmm", "property": "magnetic ground state among collinear orders", "method": {"name": "r²SCAN", "program": "our DFT code", "known_error": "On oxides and halides that come out as metals without a U in our tests, it told rightly whether a magnet has a net moment or is an antiferromagnet in 25 of 44, and gave moments to 32 of 38 that have no magnetic order. Its competing phases and elements may have used one too. Put on one zero, their energies agreed within 0.13 meV per atom in nine of ten, but about one magnetic run in fifty ended in another state."}, "notes": ["The moments are spins alone, and a site's is that within a sphere whose radius is about 0.4 of its atom's shortest bond.", "A label such as Cu2 counts that element's sites, in the structure's order.", "Tm is calculated as trivalent, with its 4f electrons held in the core, so their moment and levels are left out. Its PAW file is pslibrary's, regenerated with an added f projector that was set by agreement with VASP.", "Without a U, r²SCAN can turn an insulating oxide or halide with moments into a metal.", "r²SCAN can give a metal moments that are too large, or that the real one lacks, and can choose the wrong order."], "caution": "Some of these results are doubtful; see the notes after them.", "structure": {"cell": {"a": 3.798, "b": 3.854, "c": 11.609}, "sites": [["Ba", "2q", 0, 0, 0.3169], ["Tm", "1a", 0, 0, 0], ["Cu", "1h", 0.5, 0.5, 0.5], ["Cu", "2t", 0.5, 0.5, 0.1425], ["O", "1d", 0.5, 0, 0.5], ["O", "2r", 0, 0.5, 0.1187], ["O", "2s", 0.5, 0, 0.1193], ["O", "2t", 0.5, 0.5, 0.3405]], "relaxed_in": "r²SCAN", "starting_structure": "a calculated one from the Materials Project"}, "values": {"magnetic_order_without_4f_moments": "antiferromagnetic", "kind_of_order_is_decided_in_this_method": true, "net_moment_without_4f_moments_μB_per_formula_unit": 0.0, "site_moments_without_4f_moments_μB": {"Cu2": [0.42, -0.42]}, "list_of_orders": [{"order": "the ground state's order (spins opposed in none of the Cu2–Cu2 pairs at 3.30 Å, all at 3.79 Å, all at 3.86 Å and all at 8.31 Å)", "energy_meV_per_magnetic_atom": -18.6}, {"order": "spins opposed in none of the Cu2–Cu2 pairs at 3.30 Å, all at 3.79 Å, all at 3.86 Å and none at 8.31 Å", "energy_meV_per_magnetic_atom": -18.0}, {"order": "no moments", "energy_meV_per_magnetic_atom": 0}, {"order": "spins opposed in all of the Cu2–Cu2 pairs at 3.30 Å, none at 3.79 Å, none at 3.86 Å and all at 8.31 Å (0.3 μB on Cu)", "energy_meV_per_magnetic_atom": 14.5}]}, "ground_state": {"method": "r²SCAN", "program": "our DFT code", "energy_above_hull_meV_per_atom": 14}, "notes_on_the_results": {"notes": ["By their coarse meshes of k-points, the list's energies can be several meV off.", "Spins are parallel out to 3.31 Å, and opposed in all of the Cu2–Cu2 pairs at 3.80 Å and in all at 3.85 Å. The pairs that O bridges at over 140° are Cu–O–Cu at 3.80 Å (163°) and 3.85 Å (164°), all opposed.", "This is the lowest state found from 11 collinear starts. The list's distances and energies, per magnetic atom, are from rougher runs with fewer k-points, on the structure relaxed from parallel spins. With the two compared states relaxed and with the full k-points, this state lies 19.9 meV per magnetic atom below the state without moments. The atoms that count as magnetic here are 2/3 of the Cu."]}}